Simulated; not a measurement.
{"formula": "MgHf4GaC2", "space_group": "P-6m2", "property": "relaxed structure and formation energy", "method": {"name": "r²SCAN", "program": "dft", "known_error": "On alloys and other crystals with few anions or none in our tests, it missed measured formation enthalpies by 0.05 eV per atom and volumes by 1.5% on average. Its competing phases and elements may have used any of our builds. Put on one zero, their energies agreed within 0.13 meV per atom in nine of ten, but about one magnetic run in fifty ended in another state."}, "notes": ["A learned potential took the relaxation's first steps, and DFT finished it. No distortion of lower symmetry was looked for, except any that an order of spins or orbitals brings, so the crystal may be unstable against one.", "The values with spin–orbit coupling rest on a further run, with no atom moved. All the others leave it out.", "The hull is built from a list of measured and predicted phases of these elements, in the same method. Most of those were relaxed by a learned potential and then loosely by DFT, which in a few left the potential's cell as it was.", "In our tests the cohesive energies of 22 transition metals missed by 0.4 eV per atom on average, and a compound carries its elements' errors in proportion.", "The states at the Fermi level are averaged over about 0.1 eV.", "A label such as Hf1 counts that element's sites, in the structure's order.", "Our list of phases has no other structure of this formula, so none was compared."], "values": {"formation_energy_eV_per_atom": -0.689, "energy_above_hull_meV_per_atom": 70, "cohesive_energy_eV_per_atom": 6.34, "band_gap_eV": 0.0, "states_at_fermi_level_per_eV_per_atom": 0.39, "unenhanced_sommerfeld_coefficient_mJ_per_K2_per_mol_of_atoms": 0.92, "density_g_per_cm3": 10.03, "volume_Å3_per_atom": 17.22, "magnetic_order": "none", "formation_energy_with_spin_orbit_eV_per_atom": -0.691, "band_gap_with_spin_orbit_eV": 0.0, "states_at_fermi_level_with_spin_orbit_per_eV_per_atom": 0.41, "dimensions_of_bonding": 3, "is_polar": false, "nearest_neighbours_Å": {"Hf–C": 2.26, "Hf–Ga": 2.94, "Mg–Hf": 3.28}, "neighbours": {"Mg": "6 Hf at 3.28 Å and 6 Mg at 3.28 Å [anticuboctahedron]", "Hf1": "3 C at 2.26 Å, 3 Ga at 2.94 Å and 9 Hf (3 at 3.12 and 6 at 3.28 Å)", "Hf2": "3 C at 2.26 Å, 9 Hf (3 at 3.12 and 6 at 3.28 Å) and 3 Mg at 3.28 Å", "Ga": "6 Hf at 2.94 Å and 6 Ga at 3.28 Å [anticuboctahedron]", "C": "6 Hf at 2.26 Å [CHf₆ octahedron]"}, "lowest_mixture_of_other_formulas": [{"formula": "Hf3GaC", "space_group": "Cmcm", "share_of_atoms": 0.521, "formation_energy_eV_per_atom": -0.771, "structure_is_from": "Alexandria"}, {"formula": "Hf6C5", "space_group": "C2/m", "share_of_atoms": 0.229, "formation_energy_eV_per_atom": -1.04, "structure_is_from": "Alexandria"}, {"formula": "Hf3GaC2", "space_group": "P6_3/mmc", "share_of_atoms": 0.125, "formation_energy_eV_per_atom": -0.954, "structure_is_from": "Alexandria"}, {"formula": "Mg", "share_of_atoms": 0.125}], "energy_above_that_mixture_meV_per_atom": 70}, "structure": {"cell": {"a": 3.277, "c": 14.814}, "sites": [["Mg", "1a", 0, 0, 0], ["Hf", "2g", 0, 0, 0.3481], ["Hf", "2h", "1/3", "2/3", 0.1806], ["Ga", "1d", "1/3", "2/3", 0.5], ["C", "2i", "2/3", "1/3", 0.2642]], "relaxed_in": "r²SCAN", "before_relaxation": {"source": "a calculated one from the Open Quantum Materials Database", "space_group": "P-6m2", "cell": {"a": 3.283, "c": 14.859}, "sites": [["Mg", "1a", 0, 0, 0], ["Hf", "2g", 0, 0, 0.3466], ["Hf", "2h", "1/3", "2/3", 0.1794], ["Ga", "1d", "1/3", "2/3", 0.5], ["C", "2i", "2/3", "1/3", 0.2629]]}}, "notes_on_the_results": {"notes": ["Through its 3 C, each Hf shares edges with 3 Hf, and corners with 9 Hf (Hf–C–Hf 93 to 180°). That count leaves out Mg and Ga.", "The formation energy is relative to hcp Mg, hcp Hf, α-Ga and graphite.", "No lower state came from starting with parallel spins."]}, "run_times": {"relaxation_and_ground_state": ["The learned potential PET-MAD, first guess at the structure, which DFT may not use (8 atoms): 11 s on 4 vCPUs (AMD EPYC).", "r²SCAN single point, 5 runs (8 atoms): from 10 s (363 k-points, light settings) to 36 s (900 k-points) on 4 vCPUs, summing to 2.0 min.", "r²SCAN relaxation (8 atoms, 363 k-points, 5 steps): 24 s on 4 vCPUs (AMD EPYC).", "r²SCAN single point with band energies (8 atoms, 432 k-points, bands at 150 k-points): 61 s on 4 vCPUs (Intel Xeon).", "r²SCAN single point with density of states (8 atoms, 162 k-points, 1,296-point k-mesh for the density of states): 28 s on 4 vCPUs (AMD EPYC).", "r²SCAN+SOC single point with density of states (8 atoms, 162 k-points, 1,296-point k-mesh for the density of states): 22 s on 16 vCPUs (AMD EPYC).", "Together these used 22 vCPU-minutes."]}}